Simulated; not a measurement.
{"formula": "Na2CdSnS4", "space_group": "I-4", "property": "Mössbauer parameters", "of": {"nucleus": "119Sn"}, "method": {"name": "r²SCAN+rVV10", "program": "dft", "known_error": "In our tests its isomer shifts missed 27 measured ones by 0.12 mm/s on average, and its splittings were typically a quarter off, and too large for tin(II)."}, "notes": ["The parameters are for atoms at rest. Velocities are for the γ ray of 23.87 keV. The splitting has the sign of eQVzz, for the excited level's tabulated quadrupole moment Q of −132 mb (Stone, IAEA, INDC(NDS)-0833, 2021).", "The isomer shift is against CaSnO₃ or SnO₂, from the density at the nucleus by a straight line that is fitted to the measured shifts of 27 sites. How well it ranks similar crystals hasn't been tested.", "Spin–orbit coupling is left out, which can move the gradients at and beside Sn. In our tests it moved some heavy elements' by next to nothing, and Bi's in Bi₂Se₃ by over half.", "The remaining notes are on the crystal's structure and ground state.", "The gap in r²SCAN+rVV10 is typically 20 to 30% too narrow, by our tests."], "structure": {"cell": {"a": 6.538, "c": 9.685}, "sites": [["Na", "2a", 0, 0, 0], ["Na", "2c", 0, 0.5, 0.25], ["Cd", "2b", 0, 0, 0.5], ["Sn", "2d", 0, 0.5, 0.75], ["S", "8g", 0.2122, 0.2657, 0.6243]], "relaxed_in": "r²SCAN+rVV10", "starting_structure": "a calculated one from the Materials Project"}, "values": {"sites": {"Sn": {"isomer_shift_mm_per_s": 1.26, "quadrupole_splitting_mm_per_s": -0.47, "Vzz_1e21_V_per_m2": 5.68, "asymmetry": 0.0, "Vzz_axis": "along c"}}}, "ground_state": {"method": "r²SCAN+rVV10", "program": "dft", "energy_above_hull_meV_per_atom": 49, "magnetic_order": "none"}, "notes_on_the_results": {"notes": ["By Löwdin's projections, Sn's valence shell holds 1.14 s and 1.98 p electrons, of which the p orbital along the axis of Vzz holds 0.65 electrons, and the two across it 0.66 each on average. These counts move charge from anions to cations, so they compare only between sites with like neighbours, and to about 0.03 electron. In our tests an imbalance of under 0.2 electron followed the gradient poorly. In a few test crystals an s electron was worth about +3.6 mm/s of shift, and a p electron −0.4.", "The remaining notes are on the crystal's structure and ground state.", "The crystal's relaxation began in space group C2 with 8 atoms in the primitive cell, and ended within 0.03 Å of the higher symmetry of space group I-4."]}, "run_times": {"this_property": ["r²SCAN+rVV10 single point with electric field gradients (8 atoms, 192 k-points): 28 s on 4 vCPUs (AMD EPYC).", "r²SCAN+rVV10 single point (8 atoms, 192 k-points): 36 s on 4 vCPUs (AMD EPYC).", "Together these used 4.3 vCPU-minutes."]}}